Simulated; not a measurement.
{"series": "Guests put into the same voids of amorphous Cu₅₀Zr₅₀, in which only the guest changes", "guest": "Ge", "host": "amorphous Cu₅₀Zr₅₀", "what": "One extra Ge atom, put in turn into each cell's roomiest void and the roomiest that lies 4.5 Å or more from that, and the lowest way that was found out of the place in which it comes to rest. That can be the site of a host atom, which it has pushed away. These are single hops, often uphill or with neighbours moving too, and not a path across the film.", "method": "Plane-wave PAW DFT in our DFT code, in neutral cells at the host's own lattice, with a Gaussian smearing of 0.1 eV and no vibrational terms. r²SCAN relaxed the atoms to about 0.025 eV/Å, and ran climbing-image elastic bands to 0.06, at the one k-point (¼, ¼, ¼) and without the program's default test that a top has only one unstable direction. Its energies are single points with a search for lower electronic states, on a shifted 2×2×2 mesh, with a smooth cutoff centred on 510 eV, and are extrapolated to no smearing. PBEsol and RPBE have the same structures, scaled to the host's volume in that functional, with no relaxation or search of their own, so a very low barrier can come out negative. They start from r²SCAN's state, or for a foreign guest from V to Ni afresh, with a moment on it.", "search": "The learned potential PET-MAD-S 1.6 let the guest fall, up to six times, to any lower state that it found within 2 Å or behind a barrier under 0.3 eV. It then pulled it in up to 16 directions until it rested in a well 2 Å or more away, and relaxed up to six of those paths. r²SCAN ran up to four of the lowest. From r²SCAN's start, another learned potential then made bands to up to 32 points around the guest, and r²SCAN ran up to three of the lowest. Where r²SCAN met a lower start, both searches proposed again from there, for up to six rounds in all. r²SCAN's lowest band from the last start that moves the guest 1.8 Å or more is given, with any that ends in a well preferred.", "definitions": "The solution energy is the cell's with the guest, less the host's and that of an atom of the guest's element. Where the host relaxed to a lower state once the guest was taken out, that state is the reference (host_settled_by_eV). The barrier is the path's top over its start, and the top over the element is the sum of those two. Any settling of the glass along the path counts in its top and end. An element's reference is its crystal, relaxed in each functional: diamond-type Ge. A rate is (kT/h) exp(−barrier/kT), with that prefactor assumed, for a guest that is already at the start. It ignores the hop back, and so is no rate of diffusion. Neighbours lie within 0.45 Å of the sum of the two covalent radii. Charges and volumes are Bader's, and are null where the program warned of unstable basins at or beside the guest, and for Be, whose charges proved erratic. Moments are Hirshfeld's, and in a host that is otherwise no magnet a small one on the cell alone may be an artefact. atoms_near lists those within 3.6 Å of the guest, by their x, y and z from it in Å. band is at the one k-point, and gives each image's distance of the guest from its start in Å, and its energy in eV. Of the other bands, an unfinished one was usually stopped as too high, so its top is no saddle, and one to no well ends under 0.05 eV below its top. band's_warnings are the program's own codes. estimated_change_at_a_relaxed_volume_eV comes from the pressures and the bulk modulus, and isn't included in any value.", "lab_check": "This missed its check. In 16 scored cases in glasses of metals alone, the main method's mean barrier was on average 48% from the measured activation energy of diffusion (Hahn et al., 1987; Dörner and Mehrer, 1991; Sharma et al., 1994; Faupel et al., 2003; Rigoni et al., 2024), and too low in all, where our mark was 20%. So these single hops' barriers and rates shouldn't be taken for those of long-range diffusion. Changes between guests in one glass were off by a mean of 0.18 eV, or 65% of their measured size, and 8 of the 8 over 0.3 eV had the right sign. Ag's mean barrier in CuZr was 32% over a doubtful measurement that we had set aside beforehand. No solution energy was checked.", "known_errors": "Sites differ, so in nitrides and carbides a case's mean solution energy has a standard error of about 0.24 eV (34% of its typical size), and its mean barrier one of 0.23 eV (18%). In other hosts those are 0.16 eV (26%) and 0.18 eV (16%). A missed path leaves a barrier too high, and a missed site leaves a solution energy too high and usually its barrier too low. A settling of the glass that no run exposed counts as binding, and leaves a solution energy too low. The later rounds of the search lowered the first round's top by over 0.1 eV in 161 of 791 voids. In 5% of hops the motion across the top is chiefly the host's, so the barrier of the guest's own step may differ. In 15 cases, a search twice as hard from another seed moved 90 solution energies by a mean of 0.24 eV (31% of their mean size): 22 down and 14 up by over 0.1 eV, and at worst by 2.0. It moved 88 barriers by a mean of 0.29 eV (22% of their mean size): 22 down and 24 up by over 0.1 eV, and at worst by 2.5. It moved those 15 cases' mean barriers by a mean of 0.16 eV (12% of their mean size). Going from the one k-point to the mesh moved 1309 barriers of voids and vacancies by a mean of 0.05 eV (5% of their mean size), and a 3×3×3 mesh then moved 16 voids' barriers by a mean of 0.02 eV (1% of their mean size). VASP's r²SCAN, on the same structures, differed from 23 barriers by a mean of 0.005 eV (0.5% of their mean size). The test of a top's order left 13 voids' barriers unchanged, 12 of them in metallic glasses. Three more, in trial cells of nitrides, gave no comparison, as the repeat found a lower start. No larger cell was tried.", "the_host": {"cells": "3 periodic cells with no surface, chosen from four or five for a low energy and no strong Bragg peak, though so small a cell can be partly ordered or demixed. Learned potentials quenched them from the melt (NEP89, under 1 GPa, at about 1 and 6 K/ps). The learned PET-MAD-S 1.6 annealed each briefly and kept whichever of 530 or more local disturbances, swaps of unlike atoms among them, lowered it, and r²SCAN relaxed it to about zero stress. Such a glass can still settle further, and a deposited film can be more porous, less pure or crystalline.", "atoms_in_a_cell": {"Cu": 50, "Zr": 50}, "in_r²SCAN_without_spin": {"density_g_cm3": 7.39, "one_cell's_rough_bulk_modulus_GPa": 120, "states_at_the_Fermi_level_per_eV_and_atom": 0.82}}, "over_the_voids": {"solution_energy_eV": {"count": 6, "mean": {"r²SCAN": -1.04, "PBEsol": -1.02, "RPBE": -0.86}, "r²SCAN's_range": [-1.39, -0.48], "r²SCAN's_standard_error": 0.14, "methods'_agreement_beyond_0.05_eV": {"on_each_member's_sign": {"agree": 6, "disagree": 0}, "on_each_pair's_order": {"agree": 13, "disagree": 1, "too_close_to_tell": 1}}}, "barrier_eV": {"count": 6, "mean": {"r²SCAN": 0.8, "PBEsol": 0.71, "RPBE": 0.7}, "r²SCAN's_range": [0.34, 1.27], "r²SCAN's_standard_error": 0.14, "methods'_agreement_beyond_0.05_eV": {"on_each_member's_sign": {"agree": 6, "disagree": 0}, "on_each_pair's_order": {"agree": 13, "disagree": 0, "too_close_to_tell": 2}}}, "top_over_the_element_eV": {"count": 6, "mean": {"r²SCAN": -0.24, "PBEsol": -0.31, "RPBE": -0.17}, "r²SCAN's_range": [-0.44], "r²SCAN's_standard_error": 0.06, "methods'_agreement_beyond_0.05_eV": {"on_each_member's_sign": {"agree": 5, "disagree": 0, "too_close_to_tell": 1}, "on_each_pair's_order": {"agree": 8, "disagree": 2, "too_close_to_tell": 5}}}}, "voids": [{"cell": 1, "solution_energy_eV": {"r²SCAN": -1.37, "PBEsol": -1.31, "RPBE": -1.17}, "end_over_start_eV": {"r²SCAN": 0.8, "PBEsol": 0.61, "RPBE": 0.67}, "log10_of_the_hop's_rate_per_s": {"100 °C": {"r²SCAN": -4.2, "PBEsol": -0.3, "RPBE": -1.1, "spread": 3.9}, "400 °C": {"r²SCAN": 3.6, "PBEsol": 5.8, "RPBE": 5.4, "spread": 2.2}}, "in_r²SCAN": {"start's_distance_from_the_void_Å": 0.1, "at_the_start": {"neighbours": {"Zr": {"count": 8, "shortest_Å": 2.63, "mean_Å": 2.79}}, "charge_e": -1.97, "volume_Å³": 24.8, "moment_μB": 0.0, "atoms_near": "Zr -0.04 0.38 2.60; Zr 2.45 -0.74 0.60; Zr -1.39 1.93 -1.21; Zr 0.06 -1.88 -1.90; Zr -2.70 -0.80 -0.10; Zr 1.61 0.89 -2.29; Zr 1.58 2.36 0.83; Zr -0.51 -2.59 1.46; Cu -1.44 -0.01 -3.10"}, "host_atoms_displaced_over_1_Å_at_the_start": {}, "rise_in_the_cell's_pressure_on_insertion_GPa": 1.31, "estimated_change_at_a_relaxed_volume_eV": {"solution_energy": -0.08, "barrier": 0.02}, "at_the_top": {"neighbours": {"Cu": {"count": 3, "shortest_Å": 2.47, "mean_Å": 2.49}, "Zr": {"count": 6, "shortest_Å": 2.65, "mean_Å": 2.83}}, "charge_e": -1.22, "volume_Å³": 20.3, "moment_μB": 0.0, "cell's_moment_μB": 1.2, "atoms_near": "Cu 1.62 -1.68 0.80; Cu 0.90 0.67 2.23; Cu 0.36 -2.08 -1.36; Zr -1.72 -0.41 1.98; Zr -0.52 0.73 -2.51; Zr 1.46 2.31 -0.09; Zr 2.46 0.03 -1.57; Zr -2.36 -1.56 -0.77; Zr -2.67 1.56 -0.28; Cu -0.66 -2.91 0.90; Zr -0.58 2.93 1.92; Cu 0.60 -1.74 3.06"}, "moving_most_across_the_top": "Zr, 2.7 Å from the guest", "at_the_end": {"neighbours": {"Cu": {"count": 5, "shortest_Å": 2.32, "mean_Å": 2.56}, "Zr": {"count": 5, "shortest_Å": 2.71, "mean_Å": 2.92}}, "charge_e": -0.88, "volume_Å³": 19.3, "moment_μB": 0.0}, "jump_Å": 3.5, "neighbours_left_behind": 5, "other_atoms_that_moved_over_1_Å": ["Cu 1.2", "Zr 1.1"], "band": [[0.0, 0.0], [0.5, 0.52], [1.3, 1.03], [2.0, 1.26], [2.2, 1.33], [2.4, 1.36], [2.8, 1.19], [3.1, 1.04], [3.1, 1.26], [3.2, 1.16], [3.5, 0.85]], "other_bands'_tops_eV": ["1.36", "1.39", "1.39", "1.46", "0.86 (to no well)"], "moved_with_spin": false, "rise_in_the_cell's_pressure_from_start_to_top_GPa": -0.19}}, {"cell": 1, "took_the_site_of_a_host_atom": "Zr", "doubts": ["Some of these results are doubtful; see the notes after them."], "solution_energy_eV": {"r²SCAN": -1.1, "PBEsol": -0.94, "RPBE": -0.82}, "barrier_eV": {"r²SCAN": 0.74, "PBEsol": 0.68, "RPBE": 0.64}, "top_over_the_element_eV": {"r²SCAN": -0.36, "PBEsol": -0.26, "RPBE": -0.17}, "end_over_start_eV": {"r²SCAN": 0.06, "PBEsol": -0.21}, "log10_of_the_hop's_rate_per_s": {"100 °C": {"r²SCAN": 2.9, "PBEsol": 3.7, "RPBE": 4.2, "spread": 1.3}, "400 °C": {"r²SCAN": 7.6, "PBEsol": 8.0, "RPBE": 8.3, "spread": 0.7}}, "in_r²SCAN": {"start's_distance_from_the_void_Å": 2.4, "at_the_start": {"neighbours": {"Cu": {"count": 4, "shortest_Å": 2.45, "mean_Å": 2.54}, "Zr": {"count": 6, "shortest_Å": 2.73, "mean_Å": 2.9}}, "charge_e": -1.11, "volume_Å³": 20.6, "moment_μB": 0.0, "atoms_near": "Cu -0.38 -1.89 -1.52; Cu -0.91 2.12 -0.86; Cu -1.87 1.20 1.40; Cu -1.89 -1.53 1.01; Zr 0.12 -0.14 2.73; Zr 0.33 0.44 -2.80; Zr 2.88 0.09 -0.02; Zr 0.67 -2.74 0.81; Zr -2.60 -0.13 -1.40; Zr 0.85 2.79 0.86; Cu 2.06 2.20 -1.64"}, "host_atoms_displaced_over_1_Å_at_the_start": {"Cu": 1, "Zr": 1}, "rise_in_the_cell's_pressure_on_insertion_GPa": 1.31, "estimated_change_at_a_relaxed_volume_eV": {"solution_energy": -0.08, "barrier": 0.0}, "at_the_top": {"neighbours": {"Cu": {"count": 4, "shortest_Å": 2.42, "mean_Å": 2.44}, "Zr": {"count": 6, "shortest_Å": 2.67, "mean_Å": 2.89}}, "charge_e": -1.1, "volume_Å³": 19.2, "moment_μB": 0.0, "atoms_near": "Cu 0.08 -1.86 -1.55; Cu -0.48 2.21 -0.89; Cu -1.63 -1.49 1.06; Cu -1.49 1.34 1.42; Zr 2.66 -0.09 0.01; Zr 0.52 -0.09 2.71; Zr -2.34 -0.11 -1.48; Zr 0.65 0.50 -2.83; Zr 1.00 -2.72 0.84; Zr 1.26 2.82 0.85"}, "moving_most_across_the_top": "Cu, 4.9 Å from the guest", "at_the_end": {"neighbours": {"Cu": {"count": 2, "shortest_Å": 2.52, "mean_Å": 2.58}, "Zr": {"count": 7, "shortest_Å": 2.75, "mean_Å": 2.9}}, "charge_e": -1.29, "volume_Å³": 21.9, "moment_μB": 0.0}, "jump_Å": 2.85, "neighbours_left_behind": 6, "other_atoms_that_moved_over_1_Å": ["Cu 2.7", "Cu 2.3", "Cu 2.2", "Zr 2.0", "Cu 1.6", "Zr 1.3", "Zr 1.2"], "band": [[0.0, 0.0], [0.3, 0.45], [0.4, 0.66], [0.6, 0.58], [0.9, 0.28], [1.3, 0.09], [1.8, -0.19], [1.8, -0.16], [1.9, 0.11], [2.4, 0.12], [2.9, -0.22]], "other_bands'_tops_eV": ["0.66", "1.81", "2.05 (unfinished)"], "moved_with_spin": false, "rise_in_the_cell's_pressure_from_start_to_top_GPa": 0.03}, "notes_on_the_results": {"doubts": ["The motion across the top is chiefly that of other atoms, so the barrier of the hopping atom's own step may differ."]}}, {"cell": 2, "solution_energy_eV": {"r²SCAN": -1.39, "PBEsol": -1.43, "RPBE": -1.26}, "barrier_eV": {"PBEsol": 0.98, "RPBE": 0.91}, "top_over_the_element_eV": {"r²SCAN": -0.44, "PBEsol": -0.46, "RPBE": -0.35}, "end_over_start_eV": {"r²SCAN": 0.87, "PBEsol": 0.9, "RPBE": 0.84}, "log10_of_the_hop's_rate_per_s": {"100 °C": {"r²SCAN": 0.0, "PBEsol": -0.3, "RPBE": 0.6, "spread": 0.9}, "400 °C": {"r²SCAN": 6.0, "PBEsol": 5.8, "RPBE": 6.3, "spread": 0.5}}, "in_r²SCAN": {"start's_distance_from_the_void_Å": 0.3, "at_the_start": {"neighbours": {"Cu": {"count": 3, "shortest_Å": 2.49, "mean_Å": 2.58}, "Zr": {"count": 6, "shortest_Å": 2.67, "mean_Å": 2.75}}, "charge_e": null, "moment_μB": 0.0, "cell's_moment_μB": 1.6, "atoms_near": "Cu -0.44 -1.30 -2.08; Cu 0.14 -1.79 1.74; Zr -0.61 0.71 2.50; Zr 1.01 1.12 -2.24; Zr 2.18 -1.51 -0.52; Zr -2.21 1.40 -0.81; Cu -0.07 2.74 0.24; Zr 2.23 1.53 0.89; Zr -2.12 -1.93 0.00; Cu 0.15 -3.42 -0.32"}, "host_atoms_displaced_over_1_Å_at_the_start": {}, "rise_in_the_cell's_pressure_on_insertion_GPa": 0.97, "estimated_change_at_a_relaxed_volume_eV": {"solution_energy": -0.04, "barrier": -0.04}, "at_the_top": {"neighbours": {"Cu": {"count": 1, "shortest_Å": 2.54, "mean_Å": 2.54}, "Zr": {"count": 7, "shortest_Å": 2.69, "mean_Å": 2.91}}, "charge_e": -1.36, "volume_Å³": 23.6, "moment_μB": 0.0, "cell's_moment_μB": 1.9}, "moving_most_across_the_top": "the guest", "at_the_end": {"neighbours": {"Cu": {"count": 2, "shortest_Å": 2.73, "mean_Å": 2.8}, "Zr": {"count": 8, "shortest_Å": 2.74, "mean_Å": 2.92}}, "charge_e": -1.48, "volume_Å³": 23.5, "moment_μB": 0.0, "cell's_moment_μB": 1.6}, "jump_Å": 2.28, "neighbours_left_behind": 4, "other_atoms_that_moved_over_1_Å": ["Zr 1.4", "Cu 1.1", "Cu 1.1"], "band": [[0.0, 0.0], [0.2, 0.08], [0.6, 0.31], [0.9, 0.45], [1.2, 0.58], [1.5, 0.73], [1.9], [2.2, 0.79], [2.3, 0.76]], "other_bands'_tops_eV": ["1.32", "1.63", "1.21 (unfinished)", "1.47 (unfinished)", "1.63 (unfinished)"], "moved_with_spin": false, "rise_in_the_cell's_pressure_from_start_to_top_GPa": 0.35}}, {"cell": 2, "solution_energy_eV": {"r²SCAN": -0.48, "PBEsol": -0.53, "RPBE": -0.43}, "barrier_eV": {"r²SCAN": 0.34, "PBEsol": 0.23, "RPBE": 0.28}, "top_over_the_element_eV": {"r²SCAN": -0.15, "PBEsol": -0.3, "RPBE": -0.15}, "end_over_start_eV": {"r²SCAN": 0.0, "PBEsol": 0.02, "RPBE": 0.06}, "log10_of_the_hop's_rate_per_s": {"100 °C": {"r²SCAN": 8.3, "PBEsol": 9.8, "RPBE": 9.1, "spread": 1.5}, "400 °C": {"r²SCAN": 10.6, "PBEsol": 11.5, "RPBE": 11.0, "spread": 0.9}}, "in_r²SCAN": {"start's_distance_from_the_void_Å": 0.7, "at_the_start": {"neighbours": {"Cu": {"count": 5, "shortest_Å": 2.39, "mean_Å": 2.6}, "Zr": {"count": 4, "shortest_Å": 2.65, "mean_Å": 2.72}}, "charge_e": -1.0, "volume_Å³": 19.2, "moment_μB": 0.0, "cell's_moment_μB": 2.5, "atoms_near": "Cu 0.57 -1.51 1.76; Cu 0.18 -0.13 -2.40; Cu -2.16 0.19 -1.16; Zr 1.39 2.11 -0.79; Zr -0.12 1.89 1.95; Zr 0.65 -2.50 -0.91; Zr -2.08 -0.77 1.66; Cu 2.62 -0.47 -0.86; Cu -1.89 2.27 0.09; Zr 2.79 0.13 2.03; Zr -1.04 2.31 -2.50"}, "host_atoms_displaced_over_1_Å_at_the_start": {"Zr": 1}, "rise_in_the_cell's_pressure_on_insertion_GPa": 1.15, "estimated_change_at_a_relaxed_volume_eV": {"solution_energy": -0.06, "barrier": 0.01}, "at_the_top": {"neighbours": {"Cu": {"count": 4, "shortest_Å": 2.35, "mean_Å": 2.58}, "Zr": {"count": 5, "shortest_Å": 2.7, "mean_Å": 2.94}}, "charge_e": null, "moment_μB": 0.0, "cell's_moment_μB": 2.1}, "moving_most_across_the_top": "the guest", "at_the_end": {"neighbours": {"Cu": {"count": 3, "shortest_Å": 2.25, "mean_Å": 2.54}, "Zr": {"count": 7, "shortest_Å": 2.62, "mean_Å": 2.94}}, "charge_e": null, "moment_μB": 0.0, "cell's_moment_μB": 1.4}, "jump_Å": 2.25, "neighbours_left_behind": 5, "other_atoms_that_moved_over_1_Å": ["Cu 1.6", "Zr 1.4"], "band": [[0.0, 0.0], [0.4, -0.01], [0.7, -0.04], [1.0, -0.05], [1.1, 0.14], [1.2, 0.28], [1.5, 0.33], [1.6, 0.31], [1.9, 0.28], [2.1, 0.22], [2.2, 0.13]], "band's_warnings": ["neb_end_point"], "other_bands'_tops_eV": ["0.35", "0.35", "0.48", "0.97", "0.59 (unfinished)"], "moved_with_spin": false, "rise_in_the_cell's_pressure_from_start_to_top_GPa": -0.06}}, {"cell": 3, "solution_energy_eV": {"r²SCAN": -0.86, "PBEsol": -0.83, "RPBE": -0.66}, "barrier_eV": {"r²SCAN": 0.54, "PBEsol": 0.55, "RPBE": 0.48}, "top_over_the_element_eV": {"r²SCAN": -0.33, "PBEsol": -0.28, "RPBE": -0.17}, "end_over_start_eV": {"r²SCAN": 0.25, "PBEsol": 0.31, "RPBE": 0.24}, "log10_of_the_hop's_rate_per_s": {"100 °C": {"r²SCAN": 5.6, "PBEsol": 5.5, "RPBE": 6.3, "spread": 0.8}, "400 °C": {"r²SCAN": 9.1, "PBEsol": 9.0, "RPBE": 9.5, "spread": 0.5}}, "in_r²SCAN": {"start's_distance_from_the_void_Å": 1.0, "at_the_start": {"neighbours": {"Cu": {"count": 3, "shortest_Å": 2.35, "mean_Å": 2.6}, "Zr": {"count": 6, "shortest_Å": 2.61, "mean_Å": 2.8}}, "charge_e": null, "moment_μB": 0.0, "cell's_moment_μB": 2.3, "atoms_near": "Cu -1.00 -0.65 2.02; Cu -0.86 1.60 -1.74; Zr 1.92 1.63 -0.70; Zr -2.60 0.91 0.36; Zr 0.76 -0.69 -2.61; Zr -1.06 -2.48 -0.82; Zr 2.07 -1.94 0.08; Zr 1.15 1.52 2.23; Cu -0.48 2.88 0.40; Cu -2.12 -0.47 -2.14; Cu 1.40 -1.19 2.57; Cu -0.29 -2.92 1.60; Cu -1.51 1.81 2.71"}, "host_atoms_displaced_over_1_Å_at_the_start": {"Cu": 1}, "rise_in_the_cell's_pressure_on_insertion_GPa": 1.28, "estimated_change_at_a_relaxed_volume_eV": {"solution_energy": -0.07, "barrier": 0.0}, "at_the_top": {"neighbours": {"Cu": {"count": 2, "shortest_Å": 2.37, "mean_Å": 2.41}, "Zr": {"count": 6, "shortest_Å": 2.67, "mean_Å": 2.81}}, "charge_e": -1.28, "volume_Å³": 21.4, "moment_μB": 0.0, "cell's_moment_μB": 0.1, "atoms_near": "Cu 0.17 -0.20 2.35; Cu -2.02 0.84 1.11; Zr -0.21 2.55 -0.77; Zr 1.51 -2.19 -0.50; Zr -0.89 0.19 -2.67; Zr 2.12 0.55 -1.83; Zr -2.38 -1.47 -0.70; Zr 2.39 1.12 1.20; Cu -1.86 -1.58 1.91; Zr -0.35 2.70 2.18"}, "moving_most_across_the_top": "Zr, 2.7 Å from the guest", "at_the_end": {"neighbours": {"Cu": {"count": 3, "shortest_Å": 2.41, "mean_Å": 2.66}, "Zr": {"count": 7, "shortest_Å": 2.79, "mean_Å": 2.91}}, "charge_e": -1.25, "volume_Å³": 22.3, "moment_μB": 0.0, "cell's_moment_μB": 0.8}, "jump_Å": 2.39, "neighbours_left_behind": 4, "other_atoms_that_moved_over_1_Å": ["Zr 2.4", "Cu 1.7", "Cu 1.3", "Zr 1.2", "Zr 1.1", "Cu 1.1"], "band": [[0.0, 0.0], [0.4, 0.24], [1.1, 0.59], [1.6, 0.56], [1.9, 0.61], [2.2, 0.52], [2.4, 0.41]], "other_bands'_tops_eV": ["0.66", "0.66", "1.23", "1.25", "0.92 (unfinished)", "0.97 (unfinished)"], "moved_with_spin": false, "rise_in_the_cell's_pressure_from_start_to_top_GPa": 0.02}}, {"cell": 3, "barrier_eV": {"PBEsol": 0.86, "RPBE": 0.82}, "end_over_start_eV": {"PBEsol": 0.68, "RPBE": 0.53}, "log10_of_the_hop's_rate_per_s": {"100 °C": {"r²SCAN": 0.0, "PBEsol": 1.2, "RPBE": 1.8, "spread": 1.8}, "400 °C": {"r²SCAN": 6.0, "PBEsol": 6.7, "RPBE": 7.0, "spread": 1.0}}, "in_r²SCAN": {"start's_distance_from_the_void_Å": 0.7, "at_the_start": {"neighbours": {"Cu": {"count": 2, "shortest_Å": 2.7, "mean_Å": 2.73}, "Zr": {"count": 8, "shortest_Å": 2.66, "mean_Å": 2.9}}, "charge_e": null, "moment_μB": 0.0, "cell's_moment_μB": 1.4, "atoms_near": "Zr 0.87 1.08 2.27; Zr 0.43 0.73 -2.53; Cu 0.59 -1.86 -1.86; Zr 1.06 -2.34 0.85; Cu -0.88 2.43 -0.94; Zr -2.53 0.94 0.63; Zr -1.94 -2.07 -0.58; Zr 2.93 -0.10 -0.48; Zr -1.34 -1.48 2.49; Cu -2.33 0.75 -2.14; Zr 1.69 2.90 -0.31"}, "host_atoms_displaced_over_1_Å_at_the_start": {}, "rise_in_the_cell's_pressure_on_insertion_GPa": 1.08, "estimated_change_at_a_relaxed_volume_eV": {"solution_energy": -0.05, "barrier": 0.0}, "at_the_top": {"neighbours": {"Cu": {"count": 2, "shortest_Å": 2.34, "mean_Å": 2.37}, "Zr": {"count": 6, "shortest_Å": 2.53, "mean_Å": 2.79}}, "charge_e": -1.36, "volume_Å³": 21.4, "moment_μB": 0.0, "cell's_moment_μB": 1.1}, "moving_most_across_the_top": "the guest", "at_the_end": {"neighbours": {"Cu": {"count": 2, "shortest_Å": 2.28, "mean_Å": 2.32}, "Zr": {"count": 6, "shortest_Å": 2.6, "mean_Å": 2.78}}, "charge_e": -1.31, "volume_Å³": 20.5, "moment_μB": 0.0, "cell's_moment_μB": 1.5}, "jump_Å": 2.33, "neighbours_left_behind": 5, "other_atoms_that_moved_over_1_Å": ["Cu 1.3", "Zr 1.2"], "band": [[0.0, 0.0], [0.3, 0.04], [0.7, -0.02], [0.8, 0.02], [1.1, 0.32], [1.5, 0.71], [1.9, 0.89], [2.2, 0.84], [2.3], [2.3, 0.73], [2.3, 0.63]], "band's_warnings": ["neb_end_point"], "other_bands'_tops_eV": ["0.89", "0.89", "0.89", "1.23 (unfinished)", "1.27 (unfinished)"], "moved_with_spin": false, "rise_in_the_cell's_pressure_from_start_to_top_GPa": 0.03}}], "run_times": ["a search for paths on the learned potential PET-MAD-S 1.6 (101 atoms): 2,680 s on 16 vCPUs (AMD EPYC).", "r²SCAN relaxations and elastic bands in our DFT code, for a guest in a void, 14 runs (101 atoms): 39 to 120 s each on one H100.", "searches for saddles and their ends with a learned potential, and not DFT, 6 runs (101 atoms): 36 to 124 s each on one shared H100.", "searches for lower electronic states, and single points in r²SCAN, PBEsol and RPBE, in our DFT code, 7 runs (100 to 101 atoms): 48 to 358 s each on one H100.", "a search for paths on the learned potential PET-MAD-S 1.6, 2 runs (101 atoms): 1,565 to 2,327 s each on 4 vCPUs (AMD EPYC).", "r²SCAN relaxation of an element's crystal in our DFT code (2 atoms): 7 s on 8 vCPUs (AMD EPYC).", "PBEsol relaxation of an element's crystal in our DFT code (2 atoms): 6 s on 8 vCPUs (AMD EPYC).", "RPBE relaxation of an element's crystal in our DFT code (2 atoms): 7 s on 8 vCPUs (AMD EPYC).", "searches for lower electronic states, and single points in r²SCAN, PBEsol and RPBE, in our DFT code, 2 runs (100 atoms): 63 to 140 s each on one H200."]}